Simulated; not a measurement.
{"formula": "BaCu6Ge2S8", "space_group": "Pbcm", "property": "point defect", "of": {"defect": "Ge on Cu's site", "site": ["Cu", "8e", 0.4424, 0.5926, 0.5469]}, "method": {"name": "r²SCAN supercell at one k-point, searched from several starting structures in PBEsol, corrected for its size, and set against HSE06's band edges", "program": "VASP 6.6.1, with our DFT code for the band edges and the permittivity, and pydefect 0.10.1 for the correction"}, "notes": ["Only the nearest neighbours are listed, so longer bonds may be left out.", "The remaining notes are on the crystal's structure and ground state.", "r²SCAN puts Cu's and Ag's filled d levels too high, so such a compound's gap is typically 0.6 to 1.1 eV too narrow, and can close."], "values": {"host_band_gap_eV": 2.09, "stable_charges": [1, 0, -1], "transition_levels": [{"charges": "+1/0", "above_valence_band_eV": 1.04, "below_conduction_band_eV": 1.04}, {"charges": "0/-1", "above_valence_band_eV": 1.47, "below_conduction_band_eV": 0.62}], "formation_energy_with_fermi_level_at_valence_band_top_eV": {"+1": 0.26, "0": 1.3, "-1": 2.77}, "formation_energy_with_fermi_level_in_mid_gap_eV": 1.3, "growth_for_these_energies": {"favours_the_defect": "most", "chemical_potentials_from_elements_at_0_K_eV": {"Ge": 0.0, "Cu": 0.0}, "in_equilibrium_with": ["the phases into which the crystal would decompose, in its place", "elemental Cu", "elemental Ge"]}, "opposite_growth": {"chemical_potentials_from_elements_at_0_K_eV": {"Ge": -0.68, "Cu": 0.0}, "in_equilibrium_with": ["the phases into which the crystal would decompose, in its place", "elemental Cu", "solid Cu₃GeS₄ from Alexandria", "solid BaCu₂GeS₄ from the Materials Project", "solid BaCu₃S₃ from Alexandria"], "adds_to_formation_energy_eV": 0.68}, "unpaired_electrons": {"+1": 0, "0": 1, "-1": 0}, "capture_of_a_carrier": {"charge_before": 1, "captures": "electron", "zero_phonon_line_eV": 1.05, "relaxation_energy_eV": 0.38, "mean_phonon_energy_meV": 17, "huang_rhys_factor": 21.9, "classical_barrier_to_nonradiative_capture_eV": 0.29, "emission_peak_if_radiative_eV": 0.66, "emission_width_at_300_K_eV": 0.34}}, "structure": {"cell": {"a": 6.109, "b": 11.979, "c": 17.485}, "sites": [["Ba", "4d", 0.0693, 0.2281, 0.25], ["Cu", "8e", 0.0517, 0.0042, 0.6285], ["Cu", "8e", 0.4424, 0.5926, 0.5469], ["Cu", "8e", 0.4924, 0.2059, 0.1247], ["Ge", "4c", 0.0082, 0.25, 0], ["Ge", "4d", 0.4566, 0.9573, 0.25], ["S", "4d", 0.1903, 0.4962, 0.25], ["S", "4d", 0.4219, 0.7716, 0.25], ["S", "8e", 0.2251, 0.63, 0.0556], ["S", "8e", 0.2285, 0.1656, 0.584], ["S", "8e", 0.3128, 0.0269, 0.1404]], "relaxed_in": "r²SCAN", "starting_structure": "a calculated one from the Materials Project"}, "ground_state": {"method": "r²SCAN", "program": "our DFT code", "energy_above_hull_meV_per_atom": 24, "magnetic_order": "none"}, "notes_on_the_results": {"notes": ["Charges from +3 to −1 were calculated, in a supercell of 136 atoms whose images lie 12.2 Å apart. There, at one mean-value k-point, away from Γ, VASP relaxed 20 defect structures with PBEsol, and then, with r²SCAN, the best at each charge that the defect held. A relaxation stops, often at its first step in the second functional, once it is predicted to gain under 4 meV more in the first or 8 meV in the second, and that gain is counted. One that runs out of steps may have up to 50 meV left. The size correction (after Kumagai and Oba) uses a static permittivity of 11.2 to 12.6 by axis. Of three sites it is on the one that is lowest at a charge of +3, by 0.29 and 0.45 eV in PBEsol. Its other charges were started only there, and on another site its levels may differ.", "Aligned by the mean electrostatic potential, HSE06's valence-band top lies 0.71 eV below r²SCAN's, and its conduction-band bottom 0.17 eV above r²SCAN's, whose gap is 1.21 eV with the supercell's settings. Unless it is said below, a deep level stays put while those edges move, so its depth changes by that edge's shift.", "At a charge of +1, it has 2 Cu at 2.49 to 2.90 Å and 3 S at 2.60 Å, where Cu had 3 S at 2.27 to 2.31 Å and 1 Cu at 2.80 Å, and lies 0.3 Å off the site. At a charge of 0, with one unpaired electron and 60% of the atoms' spin on one Ge and two Cu, it has 2 Cu at 2.44 Å and 3 S at 2.57 to 2.75 Å, where Cu had 3 S at 2.27 to 2.31 Å, and lies 0.3 Å off the site. At a charge of −1, it has 2 Cu at 2.33 Å and 3 S at 2.62 to 2.76 Å, where Cu had 3 S at 2.27 to 2.31 Å, and lies 0.3 Å off the site, and one Cu atom has moved 1.0 Å towards the defect's site.", "These energies put the crystal 24 meV per atom above its competing phases of other formulas, which is within the functional's error, so it is taken as level with them, which narrows the chemical potentials' range or fixes them.", "At a charge of +1 the defect can capture an electron from the conduction-band bottom, which frees 1.05 eV. The atoms then move, by 6.1 amu^½ Å in mass-weighted distance, and give 0.38 eV to phonons, so the emission peaks at 0.66 eV. Of that relaxation, 0.04 eV is the correction for the cell's size, mostly for the ions' polarisation beyond it. The motion and its forces are only those within the cell. By the forces that set off that motion, the phonons' mean energy is 17 meV, and so the Huang–Rhys factor is 22. That makes the band 0.19 eV wide at half its height in the cold, and 0.34 eV at 300 K. The two states' parabolas cross 0.29 eV up, which is the classical barrier to capture without light. Any error in HSE06's gap passes into these energies. Stiff modes rule the phonons' mean energy, so the Huang–Rhys factor is a lower bound. In our tests in GaN, this method's emission peaks were 0.15 to 0.9 eV too low."], "on_the_method": {"known_error": "This sort of defect wasn't checked systematically, but donors' levels deeper than 0.1 eV were 0.4 eV from measured ones on average, and anion vacancies' 0.6 eV; formation energies were 0.5 eV off for Schottky and Frenkel pairs, nearly all in halides, and a like calculation of neutral oxygen vacancies was 0.8 eV off."}}, "run_times": {"this_property": ["Our DFT code, r²SCAN single point (68 atoms, 8 k-points): 21 s on 16 vCPUs (AMD EPYC).", "Our DFT code, HSE06 single point with band energies (68 atoms, 4 k-points, bands at 3 k-points): 11 min on 32 vCPUs (AMD EPYC).", "Our DFT code, r²SCAN single point with band energies (68 atoms, 20 k-points, bands at 4 k-points): 33 s on 16 vCPUs (AMD EPYC).", "Our DFT code, r²SCAN DFPT Γ-point phonons, permittivity and Born charges with their ground state (68 atoms, 24 k-points, further k-points of its own for the field's response): 22 min on 16 vCPUs (AMD EPYC).", "pydefect, finite-size charge corrections, 20 runs: 2 to 3 s each on 4 vCPUs, summing to 41 s.", "Its runs, timed or not, include those on the perfect crystal, and any on an element, but not those behind its hull of competing phases."]}}